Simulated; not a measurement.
{"formula": "BaSiO3", "space_group": "R-3m", "property": "shifts of the vibrations at Γ with pressure", "method": {"name": "harmonic modes at Γ, from force constants by perturbation theory in r²SCAN, in cells with 2% less and more volume, with the shape and atoms relaxed", "program": "The DFT code, with our own scripts for the modes and their slopes", "known_error": "In our tests on 14 insulators without moments, half of 62 measured slopes, all under 10 cm⁻¹ per GPa, were met within 0.4, and nine in ten within 1.1."}, "notes": ["A Grüneisen parameter is −d ln ν/d ln V, and a slope is that times the frequency over the bulk modulus, both at zero pressure and 0 K.", "In our tests, two codes' Grüneisen parameters differed by up to 0.15 for lines above 170 cm⁻¹, and mostly by up to 0.4 for those from 90 to 150, and none under 90 was compared. For a line near 90 cm⁻¹ that pressure softens fast, they were −5.9 and −4.4.", "Polar modes are taken at their transverse frequencies.", "The remaining notes are on the crystal's structure and ground state.", "A real form can lie above another if it is made at high pressure or temperature. DFT can also misrank two forms, as r²SCAN puts rutile above anatase, and hcp Co above bcc.", "The gap in r²SCAN is typically 20 to 30% too narrow, by our tests."], "structure": {"cell": {"a": 5.552, "c": 19.967}, "sites": [["Ba", "3a", 0, 0, 0], ["Ba", "6c", 0, 0, 0.2135], ["Si", "3b", 0, 0, 0.5], ["Si", "6c", 0, 0, 0.3806], ["O", "9e", 0.5, 0, 0], ["O", "18h", 0.1413, 0.8587, 0.5583]], "relaxed_in": "r²SCAN", "starting_structure": "a calculated one from the Materials Project"}, "values": {"highest_mode_slope_cm-1_per_GPa": 4.8, "highest_mode_gruneisen_parameter": 0.88, "least_gruneisen_parameter_of_modes_from_50_cm-1": 0.46, "modes": [{"frequency_cm-1": 111, "symmetry": "A2u", "allowed_in": "infrared", "gruneisen_parameter": 2.5, "slope_cm-1_per_GPa": 1.8, "kinetic_energy_and_motion": "Ba 87%"}, {"frequency_cm-1": 121, "symmetry": "Eu", "allowed_in": "infrared", "gruneisen_parameter": 2.8, "slope_cm-1_per_GPa": 2.2, "kinetic_energy_and_motion": "Ba 84%"}, {"frequency_cm-1": 123, "symmetry": "A1g", "allowed_in": "Raman", "gruneisen_parameter": 1.9, "slope_cm-1_per_GPa": 1.6, "kinetic_energy_and_motion": "Ba 99%"}, {"frequency_cm-1": 135, "symmetry": "Eg", "allowed_in": "Raman", "gruneisen_parameter": 1.9, "slope_cm-1_per_GPa": 1.7, "kinetic_energy_and_motion": "Ba 98%"}, {"frequency_cm-1": 151, "symmetry": "Eu", "allowed_in": "infrared", "gruneisen_parameter": 19.8, "slope_cm-1_per_GPa": 20.2, "kinetic_energy_and_motion": "O 79%; stretches Si–O"}, {"frequency_cm-1": 157, "symmetry": "A2u", "allowed_in": "infrared", "gruneisen_parameter": 2.5, "slope_cm-1_per_GPa": 2.6, "kinetic_energy_and_motion": "Ba 48%, O 34%, Si 18%"}, {"frequency_cm-1": 202, "symmetry": "Eu", "allowed_in": "infrared", "gruneisen_parameter": 2.69, "slope_cm-1_per_GPa": 3.7, "kinetic_energy_and_motion": "O 45%, Ba 33%, Si 21%"}, {"frequency_cm-1": 258, "symmetry": "Eu", "allowed_in": "infrared", "gruneisen_parameter": 3.71, "slope_cm-1_per_GPa": 6.5, "kinetic_energy_and_motion": "Si 55%, O 39%"}, {"frequency_cm-1": 267, "symmetry": "A1u", "allowed_in": "neither Raman nor infrared", "gruneisen_parameter": 1.74, "slope_cm-1_per_GPa": 3.1, "kinetic_energy_and_motion": "O 100%"}, {"frequency_cm-1": 268, "symmetry": "A2g", "allowed_in": "neither Raman nor infrared", "gruneisen_parameter": 1.85, "slope_cm-1_per_GPa": 3.4, "kinetic_energy_and_motion": "O 100%"}, {"frequency_cm-1": 307, "symmetry": "Eg", "allowed_in": "Raman", "gruneisen_parameter": 1.75, "slope_cm-1_per_GPa": 3.6, "kinetic_energy_and_motion": "O 74%, Si 24%"}, {"frequency_cm-1": 367, "symmetry": "A1u", "allowed_in": "neither Raman nor infrared", "gruneisen_parameter": 1.37, "slope_cm-1_per_GPa": 3.4, "kinetic_energy_and_motion": "O 100%"}, {"frequency_cm-1": 373, "symmetry": "Eu", "allowed_in": "infrared", "gruneisen_parameter": 1.35, "slope_cm-1_per_GPa": 3.4, "kinetic_energy_and_motion": "O 67%, Si 33%; stretches Si–O"}, {"frequency_cm-1": 396, "symmetry": "A2u", "allowed_in": "infrared", "gruneisen_parameter": 2.57, "slope_cm-1_per_GPa": 6.8, "kinetic_energy_and_motion": "Si 60%, O 39%; stretches Si–O"}, {"frequency_cm-1": 403, "symmetry": "Eg", "allowed_in": "Raman", "gruneisen_parameter": 1.6, "slope_cm-1_per_GPa": 4.3, "kinetic_energy_and_motion": "O 79%, Si 21%; stretches Si–O"}, {"frequency_cm-1": 411, "symmetry": "Eu", "allowed_in": "infrared", "gruneisen_parameter": 1.31, "slope_cm-1_per_GPa": 3.6, "kinetic_energy_and_motion": "O 95%"}, {"frequency_cm-1": 445, "symmetry": "A2u", "allowed_in": "infrared", "gruneisen_parameter": 1.26, "slope_cm-1_per_GPa": 3.8, "kinetic_energy_and_motion": "O 94%"}, {"frequency_cm-1": 506, "symmetry": "A1g", "allowed_in": "Raman", "gruneisen_parameter": 0.88, "slope_cm-1_per_GPa": 3.0, "kinetic_energy_and_motion": "Si 58%, O 42%"}, {"frequency_cm-1": 554, "symmetry": "Eu", "allowed_in": "infrared", "gruneisen_parameter": 1.18, "slope_cm-1_per_GPa": 4.4, "kinetic_energy_and_motion": "O 94%; stretches Si–O"}, {"frequency_cm-1": 555, "symmetry": "Eg", "allowed_in": "Raman", "gruneisen_parameter": 0.74, "slope_cm-1_per_GPa": 2.8, "kinetic_energy_and_motion": "Si 52%, O 48%"}, {"frequency_cm-1": 599, "symmetry": "Eu", "allowed_in": "infrared", "gruneisen_parameter": 0.65, "slope_cm-1_per_GPa": 2.6, "kinetic_energy_and_motion": "O 97%"}, {"frequency_cm-1": 600, "symmetry": "Eg", "allowed_in": "Raman", "gruneisen_parameter": 0.52, "slope_cm-1_per_GPa": 2.1, "kinetic_energy_and_motion": "O 98%"}, {"frequency_cm-1": 634, "symmetry": "A2u", "allowed_in": "infrared", "gruneisen_parameter": 1.11, "slope_cm-1_per_GPa": 4.8, "kinetic_energy_and_motion": "O 71%, Si 29%; stretches Si–O"}, {"frequency_cm-1": 653, "symmetry": "Eu", "allowed_in": "infrared", "gruneisen_parameter": 0.59, "slope_cm-1_per_GPa": 2.6, "kinetic_energy_and_motion": "Si 53%, O 47%; stretches Si–O"}, {"frequency_cm-1": 698, "symmetry": "A1g", "allowed_in": "Raman", "gruneisen_parameter": 0.65, "slope_cm-1_per_GPa": 3.0, "kinetic_energy_and_motion": "O 59%, Si 41%; stretches Si–O"}, {"frequency_cm-1": 759, "symmetry": "A2u", "allowed_in": "infrared", "gruneisen_parameter": 0.55, "slope_cm-1_per_GPa": 2.8, "kinetic_energy_and_motion": "O 99%; stretches Si–O"}, {"frequency_cm-1": 775, "symmetry": "A1g", "allowed_in": "Raman", "gruneisen_parameter": 0.46, "slope_cm-1_per_GPa": 2.4, "kinetic_energy_and_motion": "O 99%; stretches Si–O"}, {"frequency_cm-1": 802, "symmetry": "A2u", "allowed_in": "infrared", "gruneisen_parameter": 0.88, "slope_cm-1_per_GPa": 4.8, "kinetic_energy_and_motion": "Si 67%, O 33%; stretches Si–O"}], "bulk_modulus_GPa": 148, "percent_change_of_axes_for_1_percent_of_volume": {"a": 0.36, "c": 0.27}}, "ground_state": {"method": "r²SCAN", "program": "dft", "energy_above_hull_meV_per_atom": 256, "magnetic_order": "none"}, "notes_on_the_results": {"notes": ["A separate calculation of its harmonic spectrum, by frozen waves, found no imaginary mode at its own wavevectors.", "The remaining notes are on the crystal's structure and ground state.", "The crystal lies 256 meV per atom above another structure of this formula, one from the Materials Project in space group C2/c."]}, "run_times": {"this_property": ["r²SCAN relaxation in a fixed cell, 5 runs (15 atoms, 245 k-points): from 6 s (3 steps) to 14 s (4 steps) on 16 vCPUs (AMD EPYC), summing to 44 s.", "r²SCAN DFPT Γ-point phonons with their ground state, 3 runs (15 atoms, 4×4×4 k-mesh): 18 to 20 s each on 16 vCPUs (AMD EPYC), summing to 57 s.", "Together these used 27 vCPU-minutes."]}}